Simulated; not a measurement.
{"formula": "BeH2", "space_group": "Ibam", "property": "electronic permittivity and Born charges", "method": {"name": "HSE06 perturbation theory, with the ions held, on the structure from r²SCAN", "program": "our DFT code", "known_error": "In our tests of HSE06 on 19 crystals without moments, the electronic permittivity was typically 2% from the measured one, and at worst 35% too low."}, "notes": ["The indices and the reflectance, at normal incidence, hold well below the gap and above the vibrations, and the polarisability is by Clausius and Mossotti's relation. A single permittivity is a mean over directions, and the single index and the reflectance follow from the mean electronic permittivity. The principal indices are listed lowest first, and the birefringence is their spread.", "Tensors have x along a and y in the plane of a and b, and a Born tensor is that of the atom at its site's listed position, with a row for each direction of the field. An element's sites are numbered in the structure's order.", "The structure's stability wasn't tested in HSE06.", "The remaining notes are on the crystal's structure and ground state.", "The gap in r²SCAN is typically 20 to 30% too narrow, by our tests."], "caution": "The crystal's structure or ground state is in some doubt; see the notes after the results.", "values": {"electronic_permittivity": 3.11, "refractive_index": 1.76, "principal_refractive_indices": [1.743, 1.764, 1.785], "birefringence": 0.041, "reflectance_below_the_gap": 0.076, "electronic_polarisability_Å3_per_formula_unit": 2.3, "electronic_permittivity_tensor": [[3.04, 0, 0], [0, 3.19, 0], [0, 0, 3.11]], "born_charges_e": [{"site": "Be1", "mean": 1.18, "tensor": [[0.86, 0, 0], [0, 1.27, 0], [0, 0, 1.4]]}, {"site": "Be2", "mean": 1.19, "tensor": [[1.16, 0.26, 0], [-0.18, 1.24, 0], [0, 0, 1.19]]}, {"site": "H1", "mean": -0.62, "tensor": [[-0.82, 0.3, 0], [0.32, -0.67, 0], [0, 0, -0.37]]}, {"site": "H2", "mean": -0.58, "tensor": [[-0.38, -0.1, 0.08], [-0.06, -0.6, 0.28], [0.1, 0.29, -0.76]]}]}, "measured": ["Measured on BeH2 (phase not stated): refractive index 1.648 (at 589 nm)."], "structure": {"cell": {"a": 4.102, "b": 8.953, "c": 7.635}, "sites": [["Be", "4a", 0, 0, 0.25], ["Be", "8j", 0.1225, 0.1681, 0], ["H", "8j", 0.2228, 0.8109, 0], ["H", "16k", 0.2252, 0.0883, 0.1518]], "relaxed_in": "r²SCAN", "starting_structure": "a measured one from the Crystallography Open Database"}, "ground_state": {"method": "r²SCAN", "program": "our DFT code", "energy_above_hull_meV_per_atom": 0, "magnetic_order": "none"}, "notes_on_the_results": {"notes": ["The remaining notes are on the crystal's structure and ground state.", "Only estimates put some other structures of this formula higher, so one may still be lower. They rest partly on a stored DFT result in ABINIT's r²SCAN, shifted by a fit to the scale of our DFT code's r²SCAN, and partly on a structure that a learned potential relaxed, and DFT didn't."]}, "run_times": {"this_property": ["Our DFT code, HSE06 single point (18 atoms, 24 k-points): 6 s on 16 vCPUs (AMD EPYC).", "Our DFT code, HSE06 DFPT permittivity and Born charges with their ground state (18 atoms, 24 k-points, further k-points of its own for the field's response): 19 s on 16 vCPUs (AMD EPYC).", "Together these used 6.7 vCPU-minutes."]}}